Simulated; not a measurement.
{"formula": "PbSnTe2", "space_group": "R-3m", "property": "surface energy and band edges", "of": {"face": "(0 0 0 1)", "termination": "half a plane of Pb, with Te at 1.91 Å beneath it as cut"}, "method": {"name": "r²SCAN+rVV10 on a slab, with HSE06 for the band edges that are marked so", "program": "dft", "known_error": "In our tests on ten faces, ionisation energies were on average 0.4 eV off in HSE06 and 0.8 in r²SCAN, and up to 1.1 and 1.7 too low (MgO), and seven faces' affinities 0.3 and 0.4 eV off on average, and up to 0.9 and 1.2; the surface energy is untested."}, "notes": ["The cut leaves half of one plane on each side, and a face that ends in a whole plane can have very different values.", "The cut breaks 16.8 Pb–Te (3.24 Å) bonds per nm², for the two new faces together.", "The slab is bare and stoichiometric. A learned potential (PET-OMat) chose its cut and starting positions, from which r²SCAN+rVV10 relaxed it, with its middle held. A reconstruction may have been missed.", "The remaining notes are on the crystal's structure and ground state.", "Without spin–orbit coupling, the gap in r²SCAN+rVV10 of a compound of Pb, Bi or Po can be far wider than the real one, as it is in PbTe and Bi₂Te₃.", "With spin–orbit coupling a gap in r²SCAN+rVV10 is usually too narrow, so it needn't be nearer the real one than the gap without."], "caution": "Some of these results are doubtful; see the notes after them.", "values": {"surface_energy_J_per_m2": 0.47, "ionisation_energy_eV": 3.81, "electron_affinity_eV": 3.29, "ionisation_energy_hse06_eV": 3.85, "electron_affinity_hse06_eV": 3.19, "gap_at_face_eV": 0.52, "tensile_surface_stress_averaged_over_directions_N_per_m": 0.3, "outer_atoms_move_out_from_slab_middle_A": {"Pb": -0.4}}, "structure": {"cell": {"a": 4.534, "c": 22.218}, "sites": [["Pb", "3a", 0, 0, 0], ["Sn", "3b", 0, 0, 0.5], ["Te", "6c", 0, 0, 0.2473]], "relaxed_in": "r²SCAN+rVV10", "starting_structure": "a calculated one from the Materials Project", "slab": {"atoms": 24, "thickness_A": 22.2, "surface_cell": {"a": 4.53, "b": 7.85, "gamma": 90.0}}}, "ground_state": {"method": "r²SCAN+rVV10", "program": "dft", "energy_above_hull_meV_per_atom": 5, "magnetic_order": "none"}, "notes_on_the_results": {"notes": ["The values leave out spin–orbit coupling, which takes the crystal's gap from 0.52 to 0.00 eV, and can move both band edges. If it inverts the bands, the real face may have states that cross the gap.", "Another cut of this face gives 0.42 J/m²."]}, "run_times": {"this_property": ["The learned potential PET-OMat, first guess at the structure, which DFT may not use (4 atoms): 14 s on 4 vCPUs (AMD EPYC).", "The learned potential PET-OMat, screening and relaxations of candidate slabs, 3 runs (at most 128 atoms): from 17 s (1 face) to 92 s (13 faces) on 16 vCPUs, summing to 2.2 min.", "r²SCAN+rVV10 relaxation in a fixed cell (20 atoms, 15 k-points, cell with vacuum, 5 steps): 34 s on 4 vCPUs (AMD EPYC 9R45).", "r²SCAN+rVV10 relaxation in a fixed cell, 9 runs (cell with vacuum): from 13 s (24 atoms, 15 k-points, 5 steps) to 50 s (48 atoms, 9 k-points, 5 steps) on 16 vCPUs (AMD EPYC), summing to 3.9 min.", "r²SCAN+rVV10 single point, 7 runs: from 11 s (4 atoms, 308 k-points) to 43 s (20 atoms, 28 k-points, cell with vacuum) on 4 vCPUs, summing to 2.5 min.", "r²SCAN+rVV10 single point, 11 runs (cell with vacuum): from 13 s (24 atoms, 28 k-points) to 58 s (48 atoms, 16 k-points) on 16 vCPUs (AMD EPYC), summing to 4.3 min.", "r²SCAN+rVV10 single point with band energies, 5 runs (cell with vacuum): from 32 s (28 atoms, 28 k-points, bands at 18 k-points) to 94 s (48 atoms, 16 k-points, bands at 17 k-points) on 16 vCPUs (AMD EPYC), summing to 4.8 min.", "r²SCAN+rVV10 single point with band energies, 2 runs (4 atoms, bands at 1 k-point): 4 s (108 k-points) and 6 s (196 k-points) on 4 vCPUs (AMD EPYC).", "HSE06 single point with band energies (4 atoms, 108 k-points, bands at 1 k-point): 16 s on 16 vCPUs (AMD EPYC).", "HSE06 single point, 5 runs (cell with vacuum): from 7.0 min (16 atoms, 12 k-points) to 98 min (32 atoms, 6 k-points) on 16 vCPUs (AMD EPYC), summing to 3.4 h.", "Together these used 59 vCPU-hours.", "These runs were for 5 cuts of its faces together."]}}